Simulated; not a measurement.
{"material": "amorphous Ga₀.₈Hf₀.₂O₁.₆ on monolayer WSe₂", "family": "amorphous insulators on monolayer channels", "design": {"channel": "WSe2", "host": "Ga", "guest": "Hf", "share": 0.2, "nitrogen": 0}, "what": "one periodic stack of amorphous Ga₀.₈Hf₀.₂O₁.₆ and monolayer WSe₂, with two interfaces", "formula": "Ga44Hf11W12H8O92Se24", "method": "A stack is periodic, with one perfect trigonal prismatic sheet of 12 formula units between the two faces of a film of the insulator. The film was melted and quenched alone by the learned potential PET-MAD, with every mass set to 25 u, and four hydrogens on each face, which extra anions balance (two H₂O in an oxide). Restraints kept it within 21 Å, the anions apart, and each hydrogen on an anion near its face. That potential, with D3's dispersion, laid the sheet on the film and set the stack's height. Then r²SCAN+rVV10 relaxed its atoms for up to about eight steps at Γ, and r²SCAN at one other k-point lined up the sheet and the film's middle by the potentials at their atoms. The insulator's edges are medians over 6 cells of the glass alone, which PET-MAD quenched and r²SCAN relaxed. They are from PBE0 with 1/ε∞ of exact exchange, in one snapshot of PET-MAD's zero-point and 300 K vibrations. The sheet is cut from the 2H crystal, as r²SCAN+rVV10 relaxes that. Its edges are the free sheet's in HSE06, each moved as spin–orbit coupling moves r²SCAN's. The code is our DFT code, but for the crystal, the spin–orbit shifts and the glass's ε∞, which are VASP's.", "check_against_measurements": {"summary": "This method failed its check, against 20 barriers for holes by photoemission on MoS₂ and WS₂ of one or more layers. A change of insulator was 1.31 eV off (root mean square), where 0.5 was allowed and predicting no change gives 1.28. The values were 1.0 eV off, and the worst, one each of TiO₂ and ZnO, 2.5 eV. Three changes of channel on silica were 0.95 eV off, against 0.57. Six conduction edges by internal photoemission were from 0.4 eV too low to 1.4 eV too high. These figures are from before hydrogen was tethered to the anions in the melt. The channel's gap, which the barrier for electrons subtracts, is unchecked, as are the density, the permittivity and the bonds.", "properties": {}}, "caveats": ["The barriers rest on the dipoles of the film's faces, which the potential and the assumed amount of hydrogen set, and the standard errors leave that out. The potential feels no long-range field, and nothing keeps a film unpolarised. So a stack's barriers are for the film's middle, between faces whose own can differ by 2 eV. An insulator that is grown on a sheet may meet it quite differently, and its screening of the sheet's gap isn't included.", "A stack has a gap if r²SCAN gives it over 0.3 eV at its one k-point. The others are averaged in, and the mean is unsound if they are the majority.", "By our own rule, a cell is partly crystallised if its cations' strongest Bragg peak is over half a perfect crystal's. Glassy ones have 0.15 to 0.4 of it, and some lie between.", "The hybrid's gaps of these glasses can miss those of real films by about 2 eV either way. Silica's is 9.9 eV against a measured 8.9 (Afanas'ev and Stesmans, 2000).", "The quick quench leaves defects in some films, such as molecules of water, or silicon with under four anions."], "this_stack": {"electron_barrier_ev": -0.426, "hole_barrier_ev": 3.74, "r2scan_gap_at_one_k_point_ev": 1.383}, "mean_of_all_stacks": {"electron_barrier_ev": -0.047, "hole_barrier_ev": 3.36, "percent_with_a_gap": 100.0}, "partly_crystallised": false, "strongest_bragg_peak_of_the_cations": 0.248, "closest_pair_across_without_hydrogen": {"atoms": "Se–O", "angstrom": 2.93}, "hydrogens_on_no_anion": 0, "oxygens_with_two_or_more_hydrogens": 0, "quench_ps": 15.6, "structure_from_learned_potential": {"lattice_angstrom": [[11.424, 0.0, 0.0], [-5.712, 9.894, 0.0], [0.0, 0.0, 25.911]], "sites_fractional": [["W", 0.1608, 0.6618, 0.0567], ["Se", 0.8284, 0.3284, 0.9925], ["Se", 0.8261, 0.3269, 0.1208], ["W", 0.3288, 0.9957, 0.0573], ["Se", 0.9943, 0.6628, 0.9926], ["Se", 0.9942, 0.6613, 0.1209], ["W", 0.1625, 0.1624, 0.0579], ["Se", 0.8269, 0.8271, 0.9939], ["Se", 0.8267, 0.8274, 0.1218], ["W", 0.3276, 0.4954, 0.0566], ["Se", 0.9946, 0.1626, 0.9948], ["Se", 0.9939, 0.1616, 0.1217], ["W", 0.4938, 0.8295, 0.0562], ["Se", 0.1602, 0.4946, 0.9925], ["Se", 0.1606, 0.4948, 0.1206], ["W", 0.4951, 0.3285, 0.0568], ["Se", 0.1618, 0.9955, 0.9939], ["Se", 0.1615, 0.9951, 0.1217], ["W", 0.6601, 0.661, 0.0575], ["Se", 0.3276, 0.3276, 0.9929], ["Se", 0.3297, 0.3304, 0.1214], ["W", 0.8266, 0.994, 0.0576], ["Se", 0.4948, 0.6619, 0.9925], ["Se", 0.4928, 0.6638, 0.12], ["W", 0.6609, 0.1614, 0.0564], ["Se", 0.3269, 0.8291, 0.9923], ["Se", 0.3276, 0.8279, 0.121], ["W", 0.828, 0.4942, 0.0567], ["Se", 0.4944, 0.1619, 0.9923], ["Se", 0.4955, 0.1625, 0.1211], ["W", 0.9945, 0.8286, 0.0574], ["Se", 0.6617, 0.4954, 0.9927], ["Se", 0.6621, 0.4945, 0.1208], ["W", 0.9937, 0.3289, 0.0573], ["Se", 0.6622, 0.9951, 0.9923], ["Se", 0.6598, 0.9947, 0.1211], ["O", 0.0798, 0.826, 0.599], ["Ga", 0.1598, 0.4486, 0.5823], ["O", 0.7224, 0.0626, 0.5789], ["O", 0.4742, 0.6058, 0.6166], ["Ga", 0.8402, 0.0004, 0.5881], ["Ga", 0.4778, 0.1485, 0.5674], ["O", 0.9814, 0.7378, 0.4115], ["O", 0.9059, 0.0021, 0.6535], ["O", 0.5891, 0.6633, 0.4844], ["Ga", 0.3007, 0.9726, 0.3076], ["Ga", 0.901, 0.1663, 0.2948], ["O", 0.9702, 0.5359, 0.5135], ["Ga", 0.64, 0.1945, 0.842], ["O", 0.9152, 0.7887, 0.8229], ["O", 0.7085, 0.3433, 0.8808], ["Ga", 0.7327, 0.3444, 0.2599], ["O", 0.7563, 0.994, 0.748], ["Ga", 0.7935, 0.878, 0.3427], ["O", 0.1168, 0.4327, 0.4102], ["O", 0.8318, 0.2206, 0.4689], ["Ga", 0.2415, 0.9123, 0.6391], ["Hf", 0.9655, 0.4179, 0.3616], ["O", 0.5299, 0.306, 0.4023], ["O", 0.6437, 0.399, 0.7048], ["Ga", 0.6129, 0.0261, 0.284], ["O", 0.2345, 0.8047, 0.5081], ["O", 0.3135, 0.3674, 0.2644], ["O", 0.3606, 0.2217, 0.7615], ["Hf", 0.4466, 0.2513, 0.6929], ["O", 0.1875, 0.0564, 0.8183], ["Ga", 0.1964, 0.1964, 0.2959], ["Ga", 0.9346, 0.8366, 0.5675], ["O", 0.4189, 0.9907, 0.6075], ["Hf", 0.0071, 0.3986, 0.4828], ["O", 0.3775, 0.6184, 0.306], ["O", 0.6818, 0.7137, 0.6981], ["O", 0.19, 0.8279, 0.7789], ["Ga", 0.5391, 0.9272, 0.5979], ["O", 0.9032, 0.4572, 0.4254], ["Ga", 0.492, 0.5991, 0.3504], ["Ga", 0.2256, 0.3459, 0.4174], ["O", 0.4439, 0.8908, 0.7659], ["O", 0.9388, 0.3117, 0.7648], ["O", 0.3086, 0.1038, 0.5375], ["O", 0.4063, 0.4922, 0.4049], ["O", 0.683, 0.4511, 0.4981], ["O", 0.3684, 0.6265, 0.7208], ["O", 0.6992, 0.5662, 0.4138], ["Hf", 0.5977, 0.0308, 0.7233], ["O", 0.5635, 0.3197, 0.2458], ["Ga", 0.8926, 0.1154, 0.4274], ["Ga", 0.5808, 0.6799, 0.5575], ["Ga", 0.6516, 0.4349, 0.569], ["Ga", 0.2562, 0.4205, 0.709], ["O", 0.2152, 0.6067, 0.2351], ["Hf", 0.9847, 0.7113, 0.7736], ["O", 0.5066, 0.0656, 0.5078], ["O", 0.1951, 0.2056, 0.3686], ["O", 0.8758, 0.4814, 0.2255], ["Ga", 0.0988, 0.4476, 0.7926], ["O", 0.7192, 0.1794, 0.6728], ["Ga", 0.1041, 0.5752, 0.6658], ["Ga", 0.0099, 0.7509, 0.3443], ["O", 0.5899, 0.0437, 0.4061], ["O", 0.6799, 0.2055, 0.7709], ["Hf", 0.8629, 0.5947, 0.4606], ["O", 0.7581, 0.1922, 0.2627], ["O", 0.769, 0.3912, 0.3314], ["Ga", 0.0763, 0.6953, 0.551], ["Ga", 0.7319, 0.5817, 0.678], ["O", 0.1195, 0.5779, 0.7426], ["Ga", 0.4111, 0.8825, 0.3994], ["O", 0.2334, 0.8466, 0.2526], ["Hf", 0.8181, 0.3929, 0.7348], ["Ga", 0.5133, 0.698, 0.6786], ["O", 0.7334, 0.9689, 0.4638], ["O", 0.6254, 0.7687, 0.3741], ["O", 0.6762, 0.2821, 0.5728], ["Ga", 0.0798, 0.0501, 0.6825], ["O", 0.8973, 0.2149, 0.3649], ["O", 0.9233, 0.9852, 0.3908], ["O", 0.2261, 0.7699, 0.6769], ["Hf", 0.5243, 0.4614, 0.4641], ["O", 0.1362, 0.9359, 0.3399], ["O", 0.0524, 0.3962, 0.29], ["Ga", 0.2906, 0.7436, 0.7415], ["O", 0.8897, 0.6204, 0.7082], ["Ga", 0.3461, 0.7593, 0.2748], ["Ga", 0.6072, 0.7989, 0.4437], ["O", 0.8821, 0.5136, 0.7951], ["Ga", 0.1866, 0.2058, 0.7821], ["O", 0.5771, 0.5153, 0.3183], ["Ga", 0.6565, 0.0825, 0.4764], ["O", 0.1304, 0.209, 0.714], ["Hf", 0.3389, 0.0284, 0.7869], ["O", 0.9859, 0.9869, 0.9084], ["O", 0.1131, 0.5083, 0.8574], ["Ga", 0.8182, 0.8914, 0.713], ["O", 0.0309, 0.1363, 0.2703], ["O", 0.4955, 0.0839, 0.3177], ["O", 0.5765, 0.5962, 0.2158], ["O", 0.2286, 0.322, 0.5745], ["O", 0.0055, 0.1178, 0.8136], ["O", 0.1427, 0.6108, 0.5943], ["O", 0.3871, 0.3928, 0.6776], ["O", 0.5028, 0.8825, 0.2459], ["Ga", 0.0366, 0.5466, 0.2545], ["O", 0.3208, 0.8239, 0.3389], ["O", 0.2165, 0.5252, 0.5124], ["O", 0.3049, 0.1251, 0.2746], ["O", 0.2402, 0.0657, 0.6603], ["O", 0.565, 0.8806, 0.6641], ["O", 0.4608, 0.0796, 0.8443], ["O", 0.3456, 0.0, 0.4154], ["O", 0.7582, 0.8144, 0.5749], ["O", 0.1678, 0.4504, 0.6549], ["O", 0.2278, 0.3931, 0.7812], ["O", 0.5122, 0.4813, 0.5463], ["O", 0.8606, 0.7694, 0.3142], ["Ga", 0.2363, 0.474, 0.2709], ["O", 0.4269, 0.7688, 0.4442], ["Ga", 0.2888, 0.9828, 0.4844], ["O", 0.9815, 0.9005, 0.7267], ["O", 0.4467, 0.0806, 0.7144], ["O", 0.0333, 0.6115, 0.3211], ["Ga", 0.331, 0.7113, 0.5081], ["Hf", 0.1745, 0.1712, 0.5182], ["Ga", 0.6581, 0.445, 0.3613], ["Ga", 0.5088, 0.4427, 0.253], ["Ga", 0.8681, 0.14, 0.791], ["O", 0.323, 0.3144, 0.4717], ["Ga", 0.1051, 0.0233, 0.3957], ["Ga", 0.5113, 0.1459, 0.3866], ["O", 0.0629, 0.2179, 0.4633], ["O", 0.9174, 0.4317, 0.6615], ["O", 0.1476, 0.02, 0.4629], ["Ga", 0.009, 0.9637, 0.8408], ["O", 0.9811, 0.3218, 0.5611], ["O", 0.9966, 0.0249, 0.5549], ["O", 0.7526, 0.9858, 0.3038], ["O", 0.9398, 0.7354, 0.5166], ["Hf", 0.8197, 0.2746, 0.611], ["O", 0.4796, 0.2916, 0.6093], ["O", 0.7552, 0.1135, 0.8493], ["O", 0.4886, 0.7904, 0.5491], ["Ga", 0.3977, 0.4106, 0.6054], ["O", 0.7492, 0.5804, 0.6087], ["H", 0.3987, 0.1898, 0.2634], ["H", 0.8074, 0.7127, 0.2859], ["H", 0.2559, 0.8851, 0.2184], ["H", 0.5493, 0.6578, 0.2291], ["H", 0.1939, 0.5165, 0.8725], ["H", 0.7812, 0.4169, 0.8616], ["H", 0.028, 0.0831, 0.9129], ["H", 0.7954, 0.1161, 0.8823]]}, "structure_after_r2scan": {"lattice_angstrom": [[11.424, 0.0, 0.0], [-5.712, 9.894, 0.0], [0.0, 0.0, 25.911]], "sites_fractional": [["W", 0.1062, 0.638, 0.0603], ["Se", 0.7736, 0.3044, 0.9955], ["Se", 0.7707, 0.3039, 0.1248], ["W", 0.2739, 0.9715, 0.0606], ["Se", 0.9403, 0.6384, 0.9953], ["Se", 0.9395, 0.6389, 0.1242], ["W", 0.1072, 0.1378, 0.0609], ["Se", 0.7732, 0.8044, 0.9954], ["Se", 0.7734, 0.8045, 0.1246], ["W", 0.2725, 0.4707, 0.0607], ["Se", 0.9401, 0.1399, 0.9975], ["Se", 0.9389, 0.1371, 0.1252], ["W", 0.4401, 0.8051, 0.0601], ["Se", 0.1057, 0.4705, 0.9963], ["Se", 0.1049, 0.4705, 0.125], ["W", 0.4402, 0.3044, 0.0599], ["Se", 0.1084, 0.9721, 0.9963], ["Se", 0.1066, 0.9705, 0.1252], ["W", 0.6069, 0.638, 0.0601], ["Se", 0.2726, 0.3044, 0.996], ["Se", 0.2745, 0.3048, 0.1251], ["W", 0.7728, 0.9704, 0.0602], ["Se", 0.439, 0.6371, 0.996], ["Se", 0.4397, 0.6385, 0.1245], ["W", 0.6066, 0.1378, 0.0599], ["Se", 0.2729, 0.8046, 0.9958], ["Se", 0.2736, 0.8044, 0.1245], ["W", 0.7735, 0.4709, 0.0598], ["Se", 0.4396, 0.1376, 0.9954], ["Se", 0.4408, 0.1384, 0.1248], ["W", 0.9402, 0.8054, 0.0599], ["Se", 0.6068, 0.4714, 0.9952], ["Se", 0.607, 0.4709, 0.1237], ["W", 0.9385, 0.3047, 0.0611], ["Se", 0.6068, 0.971, 0.9953], ["Se", 0.6069, 0.9716, 0.1245], ["O", 0.0933, 0.8325, 0.5977], ["Ga", 0.1716, 0.4525, 0.5816], ["O", 0.7339, 0.066, 0.5748], ["O", 0.4893, 0.6082, 0.6159], ["Ga", 0.8524, 0.0054, 0.5858], ["Ga", 0.4899, 0.1525, 0.5673], ["O", 0.9928, 0.7403, 0.4092], ["O", 0.9178, 0.0116, 0.6517], ["O", 0.6052, 0.6684, 0.4844], ["Ga", 0.317, 0.9804, 0.308], ["Ga", 0.9167, 0.1737, 0.2942], ["O", 0.9867, 0.5424, 0.5119], ["Ga", 0.6517, 0.2028, 0.8391], ["O", 0.9277, 0.802, 0.8216], ["O", 0.7197, 0.3564, 0.8742], ["Ga", 0.7449, 0.3482, 0.2596], ["O", 0.7696, 0.002, 0.7462], ["Ga", 0.8075, 0.8828, 0.3417], ["O", 0.131, 0.4382, 0.4096], ["O", 0.8458, 0.2248, 0.4689], ["Ga", 0.2537, 0.9174, 0.6388], ["Hf", 0.9798, 0.425, 0.3603], ["O", 0.5468, 0.3116, 0.404], ["O", 0.6577, 0.4075, 0.7057], ["Ga", 0.6284, 0.0309, 0.2844], ["O", 0.2479, 0.8092, 0.5078], ["O", 0.3307, 0.3772, 0.2617], ["O", 0.3697, 0.2266, 0.7607], ["Hf", 0.4611, 0.2582, 0.6932], ["O", 0.196, 0.0615, 0.8187], ["Ga", 0.2157, 0.2062, 0.2942], ["Ga", 0.948, 0.8423, 0.5659], ["O", 0.4308, 0.995, 0.6075], ["Hf", 0.0211, 0.4031, 0.4816], ["O", 0.3844, 0.6212, 0.3084], ["O", 0.6943, 0.7197, 0.6973], ["O", 0.2003, 0.8336, 0.7771], ["Ga", 0.5522, 0.9333, 0.597], ["O", 0.917, 0.4601, 0.4249], ["Ga", 0.5049, 0.6049, 0.35], ["Ga", 0.2408, 0.3526, 0.4165], ["O", 0.4554, 0.8926, 0.7638], ["O", 0.9511, 0.3214, 0.7662], ["O", 0.3222, 0.1092, 0.5364], ["O", 0.4206, 0.5008, 0.4058], ["O", 0.6988, 0.4573, 0.4974], ["O", 0.3794, 0.6299, 0.7191], ["O", 0.7128, 0.5721, 0.4134], ["Hf", 0.6087, 0.0355, 0.7224], ["O", 0.5773, 0.3276, 0.2465], ["Ga", 0.9053, 0.1202, 0.4265], ["Ga", 0.5946, 0.6836, 0.5569], ["Ga", 0.6656, 0.4405, 0.5681], ["Ga", 0.2679, 0.4254, 0.708], ["O", 0.229, 0.6129, 0.2349], ["Hf", 0.9969, 0.7278, 0.7718], ["O", 0.5212, 0.0678, 0.5091], ["O", 0.2112, 0.2132, 0.3676], ["O", 0.8879, 0.4835, 0.2252], ["Ga", 0.1147, 0.4548, 0.7929], ["O", 0.7188, 0.1693, 0.6668], ["Ga", 0.1132, 0.5778, 0.665], ["Ga", 0.0228, 0.7561, 0.3419], ["O", 0.6056, 0.0486, 0.4079], ["O", 0.6946, 0.2148, 0.7676], ["Hf", 0.8772, 0.5993, 0.4593], ["O", 0.7718, 0.1976, 0.2633], ["O", 0.7829, 0.396, 0.3316], ["Ga", 0.0888, 0.7005, 0.5503], ["Ga", 0.7453, 0.5886, 0.6775], ["O", 0.1308, 0.5802, 0.7411], ["Ga", 0.4279, 0.889, 0.3994], ["O", 0.2493, 0.8549, 0.2536], ["Hf", 0.8367, 0.4089, 0.7365], ["Ga", 0.525, 0.7022, 0.6775], ["O", 0.7485, 0.9724, 0.4642], ["O", 0.6395, 0.7746, 0.3737], ["O", 0.6897, 0.2882, 0.5715], ["Ga", 0.0918, 0.0569, 0.681], ["O", 0.9115, 0.2219, 0.3646], ["O", 0.937, 0.9904, 0.3901], ["O", 0.2363, 0.7731, 0.6758], ["Hf", 0.5379, 0.4648, 0.4632], ["O", 0.1507, 0.9416, 0.3396], ["O", 0.0654, 0.3995, 0.2889], ["Ga", 0.3006, 0.7474, 0.7404], ["O", 0.9051, 0.6271, 0.7063], ["Ga", 0.3578, 0.7638, 0.2756], ["Ga", 0.6222, 0.803, 0.4434], ["O", 0.8964, 0.5307, 0.7955], ["Ga", 0.1972, 0.2115, 0.7815], ["O", 0.5806, 0.5106, 0.3205], ["Ga", 0.6724, 0.0857, 0.4786], ["O", 0.1412, 0.2146, 0.713], ["Hf", 0.3473, 0.0343, 0.7862], ["O", 0.9618, 0.9893, 0.9065], ["O", 0.1318, 0.5235, 0.8561], ["Ga", 0.8293, 0.8993, 0.7107], ["O", 0.0473, 0.1423, 0.2716], ["O", 0.5117, 0.0896, 0.3192], ["O", 0.6219, 0.6248, 0.2266], ["O", 0.241, 0.3253, 0.5736], ["O", 0.0182, 0.1277, 0.8123], ["O", 0.1506, 0.6126, 0.5938], ["O", 0.3974, 0.3954, 0.6769], ["O", 0.5163, 0.886, 0.248], ["Ga", 0.0498, 0.5495, 0.2526], ["O", 0.334, 0.8298, 0.3399], ["O", 0.2309, 0.5297, 0.5122], ["O", 0.3248, 0.1349, 0.2758], ["O", 0.2519, 0.0705, 0.6599], ["O", 0.5775, 0.8836, 0.6626], ["O", 0.4731, 0.087, 0.8416], ["O", 0.3623, 0.0064, 0.416], ["O", 0.7719, 0.8191, 0.5743], ["O", 0.1789, 0.4542, 0.6538], ["O", 0.2411, 0.3987, 0.7802], ["O", 0.5239, 0.4821, 0.5453], ["O", 0.8719, 0.7737, 0.3124], ["Ga", 0.2504, 0.4802, 0.2699], ["O", 0.4425, 0.7747, 0.4444], ["Ga", 0.3001, 0.9864, 0.4837], ["O", 0.9913, 0.9041, 0.7238], ["O", 0.4571, 0.0861, 0.7147], ["O", 0.0469, 0.6162, 0.3195], ["Ga", 0.3449, 0.716, 0.5075], ["Hf", 0.1878, 0.1764, 0.5171], ["Ga", 0.6713, 0.4498, 0.361], ["Ga", 0.5277, 0.4555, 0.2525], ["Ga", 0.8793, 0.1473, 0.7901], ["O", 0.3365, 0.3188, 0.4708], ["Ga", 0.1189, 0.0303, 0.3943], ["Ga", 0.5291, 0.1521, 0.3878], ["O", 0.0766, 0.2222, 0.4624], ["O", 0.9262, 0.4313, 0.6618], ["O", 0.1605, 0.0245, 0.4616], ["Ga", 0.0177, 0.9749, 0.8429], ["O", 0.9937, 0.3253, 0.5604], ["O", 0.0093, 0.0294, 0.5531], ["O", 0.7686, 0.9932, 0.304], ["O", 0.9524, 0.7393, 0.5155], ["Hf", 0.8303, 0.2773, 0.6101], ["O", 0.4921, 0.2947, 0.6096], ["O", 0.7621, 0.1186, 0.8464], ["O", 0.5005, 0.7932, 0.5494], ["Ga", 0.4101, 0.4129, 0.6047], ["O", 0.7614, 0.585, 0.6083], ["H", 0.419, 0.1997, 0.2641], ["H", 0.8235, 0.7276, 0.2812], ["H", 0.2672, 0.8898, 0.2187], ["H", 0.5725, 0.6667, 0.2134], ["H", 0.2091, 0.5296, 0.8735], ["H", 0.7948, 0.4283, 0.8551], ["H", 0.9989, 0.0847, 0.9131], ["H", 0.7736, 0.0796, 0.8777]]}, "definitions": "The barrier for holes is the channel's valence edge less the insulator's, and that for electrons is the insulator's conduction edge less the channel's. By our own rule, the glass's valence edge passes over one filled level for every 20 anions, which in oxides usually puts it 0.2 to 0.7 eV under the highest, and with nitrogen can put it further. Its conduction edge passes over up to as many empty levels that are spread over fewer than ten atoms.", "run_times": ["r²SCAN and HSE06 on the channel in our DFT code, 2 runs (3 to 12 atoms): 24 to 45 s each on 16 vCPUs (AMD EPYC, Intel Xeon).", "melt, quench and vibrations of the glass with PET-MAD, 6 runs (117 atoms): 2,492 to 3,789 s each on 4 vCPUs (AMD EPYC).", "r²SCAN relaxation of the glass in our DFT code, 6 runs (117 atoms): 137 to 521 s each on 16 vCPUs (AMD EPYC, Intel Xeon).", "levels of the glass in our DFT code, once with HSE06 and twice with dielectric-dependent PBE0, 6 runs (117 atoms): 489 to 868 s each on 16 vCPUs (AMD EPYC).", "melt and quench of the film with PET-MAD, 16 runs (155 atoms): 986 to 3,348 s each on 4 vCPUs (AMD EPYC, Intel Xeon).", "relaxation of the sheet on the film with PET-MAD and D3, 16 runs (191 atoms): 462 to 905 s each on 4 vCPUs (AMD EPYC, Intel Xeon).", "r²SCAN+rVV10 relaxation of the stack in our DFT code, 16 runs (191 atoms): 114 to 314 s each on 16 vCPUs (AMD EPYC, Intel Xeon)."]}